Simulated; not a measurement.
{"formula": "Rb2Bi2(SeO3)3F2", "space_group": "Cm", "property": "point defect", "of": {"defect": "Rb vacancy", "site": ["Rb", "2a", 0.4246, 0, 0.3419]}, "method": {"name": "r²SCAN supercell at one k-point, searched from several starting structures in PBEsol, corrected for its size, and set against HSE06's band edges", "program": "VASP 6.6.1, with our DFT code for the band edges and the permittivity, and pydefect 0.10.1 for the correction"}, "notes": ["The band edges are HSE06's, by our DFT code, 4.5 eV apart. Aligned by the mean electrostatic potential, HSE06's valence-band top lies 0.51 eV below r²SCAN's, and its conduction-band bottom 0.27 eV above r²SCAN's, whose gap is 3.75 eV with the supercell's settings. These values leave out spin–orbit coupling, which narrows the ground state's gap by 0.69 eV. Unless it is said below, a deep level stays put while those edges move, so its depth changes by that edge's shift.", "The remaining notes are on the crystal's structure and ground state.", "With spin–orbit coupling a gap in r²SCAN is usually too narrow, so it needn't be nearer the real one than the gap without."], "caution": "Some of these results are doubtful; see the notes after them.", "structure": {"cell": {"a": 13.189, "b": 5.971, "c": 7.719, "beta": 92.91}, "sites": [["Rb", "2a", 0, 0, 0], ["Rb", "2a", 0.4246, 0, 0.3419], ["Bi", "2a", 0.1151, 0, 0.5226], ["Bi", "2a", 0.7115, 0, 0.1821], ["Se", "2a", 0.3088, 0, 0.8973], ["Se", "2a", 0.6117, 0, 0.7498], ["Se", "2a", 0.8432, 0, 0.5623], ["O", "2a", 0.1878, 0, 0.8135], ["O", "2a", 0.5843, 0, 0.9635], ["O", "2a", 0.9415, 0, 0.4246], ["O", "4b", 0.0378, 0.2849, 0.6683], ["O", "4b", 0.2723, 0.2842, 0.4775], ["O", "4b", 0.3092, 0.2237, 0.0357], ["F", "4b", 0.0973, 0.2522, 0.2669]], "relaxed_in": "r²SCAN", "starting_structure": "a measured one from the Crystallography Open Database"}, "values": {"stable_charges": null, "transition_levels": null, "formation_energy_with_fermi_level_at_valence_band_top_eV": null, "formation_energy_with_fermi_level_in_mid_gap_eV": null}, "ground_state": {"method": "r²SCAN", "program": "our DFT code", "energy_above_hull_meV_per_atom": 0, "magnetic_order": "none"}, "notes_on_the_results": {"notes": ["Charges from +1 to −1 were calculated, in a supercell of 54 atoms whose images lie 9.8 Å apart. There, at one mean-value k-point, away from Γ, VASP relaxed seven defect structures with PBEsol, and then, with r²SCAN, the best at each charge that the defect held. A relaxation stops, often at its first step in the second functional, once it is predicted to gain under 4 meV more in the first or 8 meV in the second, and that gain is counted. One that runs out of steps may have up to 50 meV left. The size correction (after Kumagai and Oba) uses a static permittivity of 11 to 39 by axis. Of two sites it is on the one that is lowest at a charge of −1, by 0.03 eV in PBEsol. Its other charges were started only there, and on another site its levels may differ.", "The defect's levels aren't settled, since at a charge of +1 the whole cell rearranged. Started from the same rearrangement, the perfect supercell gains nothing that matters in PBEsol, so the rearrangement is the defect's own, and reaches too far for this cell.", "The study goes on without counting those runs of the defect, so none of the numbers below is settled. That leaves no calculated state at a charge of +1, though one there may be stable. It may lie far lower, so any formation energy below may be far too high, and any charge beyond those that were calculated is a guess. As the Fermi level rises through the gap, the defect's charge goes from 0 to −1. (0/−1) lies 0.92 eV above the valence-band top and 3.61 eV below the conduction-band bottom: its hole traps itself on and around one Se (one with 3 O neighbours). That comes from the closed shell's own orbital, counted from the band edge, which avoids the self-interaction that spreads such a carrier. This level moves with that edge, so HSE06's shift is no part of its depth. In our tests a carrier that spreads this far over its neighbours came out 0.2 to 0.3 eV too deep in a cell of the usual size.", "At a charge of −1, its 2 nearest F (at first 2.80 Å away) move about 0.05 Å outwards, and its 8 nearest O (at first 2.87 to 3.14 Å away) move by under 0.05 Å on average. At a charge of 0 the defect has the trapped hole. 25% of its orbital is on one Se, with 58% in all on three O nearby. The Se's 3 bonds to O, of 1.69 to 1.72 Å, shorten by 0.04 Å.", "Formation energy, not settled: 0.09 eV with the Fermi level in mid-gap (1.44 eV at the valence-band top and −2.17 eV at the conduction-band bottom), under the conditions of growth that favour the defect most, with a chemical potential, counted from the element at 0 K, of −3.46 eV for Rb, in equilibrium with O₂ gas at 1000 K and 1 bar, elemental Se, solid RbBi₂(SeO₃)F₅ and solid Bi₃(Se₂O₅)(SeO₃)₃F. Under the conditions that favour it least, it costs 0.91 eV more. Where the energy is below zero, the defect would form until it had moved the Fermi level.", "At a charge of 0 the defect can capture an electron from the conduction-band bottom, which frees 3.61 eV. Its luminescence isn't settled, since its levels aren't, so these numbers are only for information. The atoms then move, by 3.7 amu^½ Å in mass-weighted distance, and give 1.00 eV to phonons, so the emission peaks at 2.62 eV. Of that relaxation, 0.35 eV is the correction for the cell's size, mostly for the ions' polarisation beyond it. The motion and its forces are only those within the cell. By the forces that set off that motion, the phonons' mean energy is 64 meV, and so the Huang–Rhys factor is 16. That makes the band 0.59 eV wide at half its height in the cold, and 0.65 eV at 300 K. The two states' parabolas cross 1.7 eV up, which is the classical barrier to capture without light. Any error in HSE06's gap passes into these energies.", "At a charge of +1 at least one starting structure didn't settle, or rearranged the whole cell, and is left out.", "These further numbers aren't settled. A state at a charge of +1 isn't counted, since the whole cell rearranged. If it is counted, then by r²SCAN's own states, at +1 and −1, without the trapped one, the uncounted state at a charge of +1 misses being stable by 0.11 eV.", "The remaining notes are on the crystal's structure and ground state.", "Without spin–orbit coupling, a wide gap in r²SCAN of an oxide of Bi is typically within about 10% of the measured edge of absorption."], "on_the_method": {"known_error": "This sort of defect wasn't checked systematically, but donors' levels deeper than 0.1 eV were 0.4 eV from measured ones on average, and anion vacancies' 0.6 eV; formation energies were 0.5 eV off for Schottky and Frenkel pairs, nearly all in halides, and a like calculation of neutral oxygen vacancies was 0.8 eV off."}}, "run_times": {"this_property": ["Our DFT code, r²SCAN single point (18 atoms, 36 k-points): 13 s on 4 vCPUs (AMD EPYC).", "Our DFT code, HSE06 single point with band energies (18 atoms, 30 k-points, bands at 3 k-points): 82 s on 16 vCPUs (AMD EPYC).", "Our DFT code, r²SCAN single point with band energies (18 atoms, 75 k-points, bands at 4 k-points): 53 s on 4 vCPUs (Intel Xeon).", "Our DFT code, r²SCAN DFPT Γ-point phonons, permittivity and Born charges with their ground state (18 atoms, 36 k-points, further k-points of its own for the field's response): 70 s on 16 vCPUs (AMD EPYC).", "pydefect, finite-size charge corrections, 16 runs: 2 to 3 s each on 4 vCPUs, summing to 39 s.", "Its runs, timed or not, include those on the perfect crystal, and any on an element, but not those behind its hull of competing phases."]}}